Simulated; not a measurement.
{"series": "Ions by the loss of I from GeFₙI, in the gas", "what_changes": "the number of F ligands, n", "about": "These values are gathered from the members' own records, and the series may have further members that aren't given here. A pair of members is compared in the methods that have both. The methods disagree on it if two put it in opposite orders, each by more than any stated margin, and it's otherwise too close to tell if one is within that margin. Signs are counted likewise. A percentage is null where the mean size is within the margin. Agreement between methods doesn't show that they're right.", "quantities": [{"quantity": "the threshold at 0 K of dissociative attachment, with the electron on what is lost, in eV", "methods_and_checks": ["A threshold is the least energy that an electron has to bring for the parts at rest, with no barrier or resonance calculated, and a negative one means that the step gives out energy. Single points in PySCF, in a triple-zeta basis with diffuse functions (quadruple zeta for CCSD(T)), on ωB97X-D3(BJ) structures, with a shared spin–orbit shift and, unless the value is vertical, zero-point energy. A member may never have been made. Each ion has the lowest form that any start reached. Other isomers weren't searched for, and may lie lower. Thresholds of attachment aren't checked against measurements."], "members": [{"member": "e⁻ + GeI → Ge + I⁻", "note": "One determinant may give only part of the spin–orbit lowering of the free Ge, so thresholds that produce it may be too high.", "ωB97M-V": -0.15, "PBE0-D3(BJ)": 0.01, "r²SCAN-D4": 0.02, "B2GP-PLYP-D3(BJ)": 0.0, "CCSD(T)": -0.16}, {"member": "e⁻ + GeFI → GeF + I⁻", "ωB97M-V": -0.16, "PBE0-D3(BJ)": -0.03, "r²SCAN-D4": -0.04, "B2GP-PLYP-D3(BJ)": -0.01, "CCSD(T)": -0.13}, {"member": "e⁻ + GeF3I → GeF3 + I⁻", "ωB97M-V": -0.3, "PBE0-D3(BJ)": -0.24, "r²SCAN-D4": -0.32, "B2GP-PLYP-D3(BJ)": -0.15, "CCSD(T)": -0.16}], "agreement": {"margin": 0.05, "all methods": {"on_each_member's_sign": {"agree": 1, "disagree": 0, "too_close_to_tell": 2}, "on_each_pair's_order": {"agree": 0, "disagree": 0, "too_close_to_tell": 3}}, "PBE0-D3(BJ) against ωB97M-V": {"on_each_member's_sign": {"agree": 1, "disagree": 0, "too_close_to_tell": 2}, "on_each_pair's_order": {"agree": 2, "disagree": 0, "too_close_to_tell": 1}, "mean_difference": 0.117, "mean_absolute_difference_as_percent_of_the_mean_size": 57.4, "mean_absolute_difference_in_changes_between_members_as_percent_of_their_mean_size": 66.7}, "r²SCAN-D4 against ωB97M-V": {"on_each_member's_sign": {"agree": 1, "disagree": 0, "too_close_to_tell": 2}, "on_each_pair's_order": {"agree": 2, "disagree": 0, "too_close_to_tell": 1}, "mean_difference": 0.09, "mean_absolute_difference_as_percent_of_the_mean_size": 50.8, "mean_absolute_difference_in_changes_between_members_as_percent_of_their_mean_size": 126.7}, "B2GP-PLYP-D3(BJ) against ωB97M-V": {"on_each_member's_sign": {"agree": 1, "disagree": 0, "too_close_to_tell": 2}, "on_each_pair's_order": {"agree": 2, "disagree": 0, "too_close_to_tell": 1}, "mean_difference": 0.15, "mean_absolute_difference_as_percent_of_the_mean_size": 73.8, "mean_absolute_difference_in_changes_between_members_as_percent_of_their_mean_size": 0.0}, "CCSD(T) against ωB97M-V": {"on_each_member's_sign": {"agree": 3, "disagree": 0}, "on_each_pair's_order": {"agree": 0, "disagree": 0, "too_close_to_tell": 3}, "mean_difference": 0.0533, "mean_absolute_difference_as_percent_of_the_mean_size": 29.5, "mean_absolute_difference_in_changes_between_members_as_percent_of_their_mean_size": 100.0}}}, {"quantity": "the threshold at 0 K of dissociative ionisation, in eV", "methods_and_checks": ["A threshold is the least energy that an electron has to bring for the parts at rest, with no barrier or resonance calculated, and a negative one means that the step gives out energy. Single points in PySCF, in a triple-zeta basis with diffuse functions (quadruple zeta for CCSD(T)), on ωB97X-D3(BJ) structures, with a shared spin–orbit shift and, unless the value is vertical, zero-point energy. A member may never have been made. Each ion has the lowest form that any start reached. Other isomers weren't searched for, and may lie lower. The check that follows covers only the members that are marked as within it. On 16 measured thresholds of dissociative ionisation (of halomethanes, three hydrides and three carbonyls), ωB97M-V is off by a mean of 0.25 eV (2.1%), which passes the limit of 3% that was set beforehand, as do its trends."], "members": [{"member": "e⁻ + GeI → Ge⁺ + I + 2 e⁻", "ωB97M-V": 10.43, "PBE0-D3(BJ)": 10.8, "r²SCAN-D4": 10.98, "B2GP-PLYP-D3(BJ)": 10.63, "CCSD(T)": 10.57}, {"member": "e⁻ + GeFI → GeF⁺ + I + 2 e⁻", "ωB97M-V": 10.19, "PBE0-D3(BJ)": 10.5, "r²SCAN-D4": 10.6, "B2GP-PLYP-D3(BJ)": 10.37, "CCSD(T)": 10.3}, {"member": "e⁻ + GeF3I → GeF3⁺ + I + 2 e⁻", "ωB97M-V": 12.74, "PBE0-D3(BJ)": 12.88, "r²SCAN-D4": 12.89, "B2GP-PLYP-D3(BJ)": 12.85, "CCSD(T)": 12.81}], "agreement": {"margin": 0.05, "all methods": {"on_each_member's_sign": {"agree": 3, "disagree": 0}, "on_each_pair's_order": {"agree": 3, "disagree": 0}}, "PBE0-D3(BJ) against ωB97M-V": {"on_each_member's_sign": {"agree": 3, "disagree": 0}, "on_each_pair's_order": {"agree": 3, "disagree": 0}, "mean_difference": 0.273, "mean_absolute_difference_as_percent_of_the_mean_size": 2.5, "mean_absolute_difference_in_changes_between_members_as_percent_of_their_mean_size": 9.0}, "r²SCAN-D4 against ωB97M-V": {"on_each_member's_sign": {"agree": 3, "disagree": 0}, "on_each_pair's_order": {"agree": 3, "disagree": 0}, "mean_difference": 0.37, "mean_absolute_difference_as_percent_of_the_mean_size": 3.3, "mean_absolute_difference_in_changes_between_members_as_percent_of_their_mean_size": 15.7}, "B2GP-PLYP-D3(BJ) against ωB97M-V": {"on_each_member's_sign": {"agree": 3, "disagree": 0}, "on_each_pair's_order": {"agree": 3, "disagree": 0}, "mean_difference": 0.163, "mean_absolute_difference_as_percent_of_the_mean_size": 1.5, "mean_absolute_difference_in_changes_between_members_as_percent_of_their_mean_size": 3.5}, "CCSD(T) against ωB97M-V": {"on_each_member's_sign": {"agree": 3, "disagree": 0}, "on_each_pair's_order": {"agree": 3, "disagree": 0}, "mean_difference": 0.107, "mean_absolute_difference_as_percent_of_the_mean_size": 1.0, "mean_absolute_difference_in_changes_between_members_as_percent_of_their_mean_size": 2.7}}}, {"quantity": "the threshold at 0 K of dissociative attachment, with the electron on what remains, in eV", "methods_and_checks": ["A threshold is the least energy that an electron has to bring for the parts at rest, with no barrier or resonance calculated, and a negative one means that the step gives out energy. Single points in PySCF, in a triple-zeta basis with diffuse functions (quadruple zeta for CCSD(T)), on ωB97X-D3(BJ) structures, with a shared spin–orbit shift and, unless the value is vertical, zero-point energy. A member may never have been made. Each ion has the lowest form that any start reached. Other isomers weren't searched for, and may lie lower. Thresholds of attachment aren't checked against measurements."], "members": [{"member": "e⁻ + GeI → Ge⁻ + I", "ωB97M-V": 1.62, "PBE0-D3(BJ)": 1.67, "r²SCAN-D4": 1.59, "B2GP-PLYP-D3(BJ)": 1.75, "CCSD(T)": 1.5}, {"member": "e⁻ + GeFI → GeF⁻ + I", "ωB97M-V": 1.86, "PBE0-D3(BJ)": 1.89, "r²SCAN-D4": 1.84, "B2GP-PLYP-D3(BJ)": 1.98, "CCSD(T)": 1.84}, {"member": "e⁻ + GeF3I → GeF3⁻ + I", "ωB97M-V": -1.19, "PBE0-D3(BJ)": -0.93, "r²SCAN-D4": -0.92, "B2GP-PLYP-D3(BJ)": -0.97, "CCSD(T)": -0.99}], "agreement": {"margin": 0.05, "all methods": {"on_each_member's_sign": {"agree": 3, "disagree": 0}, "on_each_pair's_order": {"agree": 3, "disagree": 0}}, "PBE0-D3(BJ) against ωB97M-V": {"on_each_member's_sign": {"agree": 3, "disagree": 0}, "on_each_pair's_order": {"agree": 3, "disagree": 0}, "mean_difference": 0.113, "mean_absolute_difference_as_percent_of_the_mean_size": 7.3, "mean_absolute_difference_in_changes_between_members_as_percent_of_their_mean_size": 7.5}, "r²SCAN-D4 against ωB97M-V": {"on_each_member's_sign": {"agree": 3, "disagree": 0}, "on_each_pair's_order": {"agree": 3, "disagree": 0}, "mean_difference": 0.0733, "mean_absolute_difference_as_percent_of_the_mean_size": 6.9, "mean_absolute_difference_in_changes_between_members_as_percent_of_their_mean_size": 9.8}, "B2GP-PLYP-D3(BJ) against ωB97M-V": {"on_each_member's_sign": {"agree": 3, "disagree": 0}, "on_each_pair's_order": {"agree": 3, "disagree": 0}, "mean_difference": 0.157, "mean_absolute_difference_as_percent_of_the_mean_size": 10.1, "mean_absolute_difference_in_changes_between_members_as_percent_of_their_mean_size": 3.3}, "CCSD(T) against ωB97M-V": {"on_each_member's_sign": {"agree": 3, "disagree": 0}, "on_each_pair's_order": {"agree": 3, "disagree": 0}, "mean_difference": 0.02, "mean_absolute_difference_as_percent_of_the_mean_size": 7.3, "mean_absolute_difference_in_changes_between_members_as_percent_of_their_mean_size": 10.5}}}]}